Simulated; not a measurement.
{"material": "Rh(001) on SrMoO₄(001) (scheelite structure)", "family": "metal films on oxides and halides", "design": {"metal": "Rh(001)", "substrate": "SrMoO4(001)"}, "interface": "Rh(001) on SrMoO₄(001) (scheelite structure)", "metal_structure": "fcc", "model": "A clean film on a clean face, at 0 K. It is strained to a common cell with at least six of its atoms to a layer, and never to a smaller one or a multiple of that, even where the two lattices match, so it usually meets the face at many different sites. The work of adhesion is the work to part them, or twice the metal's surface energy if that is less. The contact angle follows from it by the Young–Dupré equation.", "method": "r²SCAN+rVV10 with PAW at 450 eV, in the DFT code. The learned potential PET-MAD searched for the face's reconstruction and the film's placing, and DFT relaxed the lowest that it found, with the ceramic's lower half held and the film's outer layers rigid. There is no dipole correction. Each material's crystal and surface energy, and an insulator's band edges, were calculated once beforehand, and aren't among this design's timed runs.", "check_against_measurements": {"summary": "The work of adhesion was compared with published wetting, mostly read at second hand (Harding 1970, Ogino 1973, Li 1992, Gladkikh 2015, and others). Nearly all is of liquid drops, whose works were divided by 0.78, the median ratio of the liquids' measured tensions to the calculated surface energies. On 46 pairs, changes were 0.73 J/m² off, against 0.84 for predicting none, but changes of substrate alone were no better than predicting none, and Fe, Co and Ni on silica came out about 1 J/m² too low. So the least change is supported only for a change of metal. A single contact angle, fitted to all pairs, does better, at 0.60. Pairs that reacted in the laboratory were left out, though some are allowed here, such as Ti on MgO. The angle was not scored, and the height and the barrier are unchecked. Three pairs that were found later, on Y₂O₃ and BaTiO₃, were missed by 0.4 to 0.6 J/m², and leave those figures nearly as they are. Only 16 of the listed crystals were compared, so the rest are unchecked, as are films of Sb, Bi and compounds.", "properties": {"work of adhesion": {"bar": "missed, with an error in a change of 0.73 J/m² where at most 0.45 was allowed, and 73% of signs right where 80% were needed", "least_change_taken_as_resolved": "0.8 J/m²"}}, "failed": {"a work of adhesion's change between two substrates": "an error in a change of 0.68 J/m², against a bar of 0.45 and 0.60 for predicting no change"}}, "known_limit": "The work to part is the strained film's, while the metal's surface energy is the unstrained one. The contact angle, the cap on the work of adhesion and any interface energy therefore mix the two, and may be biased where the strain changes the film's area by over 5%, as it does in this cell. The size of that bias wasn't calculated.", "warnings": ["There is no Hubbard U, and no spin unless the metal is a magnet, so electrons that pass to the oxide's cations are poorly described."], "work_of_adhesion_J_per_m2": 1.06, "work_to_part_J_per_m2": 1.06, "work_to_part_before_sides_relax_J_per_m2": 1.6, "work_to_part_by_PET_MAD_J_per_m2": 0.5, "given_back_as_sides_relax_J_per_m2": {"film": 0.12, "ceramic": 0.42}, "contact_angle_degrees": 131, "metal_surface_energy_J_per_m2": 3.08, "ceramic_surface_energy_mean_of_both_faces_J_per_m2": 0.67, "first_layer_above_highest_ceramic_atom_angstrom": 1.77, "first_layer_to_nearest_ceramic_atom": {"Rh–O": {"least_angstrom": 2.03, "mean_angstrom": 2.52, "film_atoms": 9, "film_atoms_near_the_least": 5, "near_means_within_angstrom": 0.35}, "Rh–Sr": {"least_angstrom": 3.15, "mean_angstrom": 3.64, "film_atoms": 9, "film_atoms_near_the_least": 4, "near_means_within_angstrom": 0.35}, "Rh–Mo": {"least_angstrom": 2.71, "mean_angstrom": 3.48, "film_atoms": 9, "film_atoms_near_the_least": 2, "near_means_within_angstrom": 0.35}}, "in_the_top_angstrom_of_a_cell_of_the_bare_face": "2 O, 1 Sr and 1 Mo", "area_angstrom2": 58.0, "film_principal_strains": [-0.0524, -0.0524], "angle_as_laid_between_film_shortest_in_plane_bond_and_face_shortest_repeat_degrees": 45.0, "k_mesh": [4, 4, 1], "electron_barrier_with_HSE06_edges_eV": 1.35, "ceramic_HSE06_gap_on_its_mesh_eV": 5.23, "barrier_range_over_the_middle_atoms_eV": 0.41, "barrier_definition": "The bulk's HSE06 conduction edge, lined up on the electrostatic potential at the slab's middle atoms, less the slab's r²SCAN+rVV10 Fermi level. The range is the span of those atoms' line-ups. That span is between single sites of a thin, relaxed slab, and isn't the mean's error. In 173 test designs the innermost atoms alone moved the mean by at most about 0.25 eV.", "bulk_HSE06_and_r2SCAN_edges_seconds_on_16_CPUs": 236, "crystals": ["SrMoO₄ is indexed in I41/a, with a = 5.385 Å, c = 11.894 Å, as DFT relaxed it. It started from the Crystallography Open Database's entry 4001303, which PET-MAD relaxed first."], "structure_relaxed_by_PET_MAD": {"cell_angstrom": [[5.385, 5.385, 0.0], [-5.385, 5.385, 0.0], [0.0, 0.0, 29.815]], "elements": ["O", "O", "O", "O", "Sr", "Sr", "Mo", "Mo", "O", "O", "O", "O", "O", "O", "O", "O", "Sr", "Sr", "Mo", "Mo", "O", "O", "O", "O", "O", "O", "O", "O", "Sr", "Sr", "Mo", "Mo", "O", "O", "O", "O", "O", "O", "O", "O", "Sr", "Sr", "Mo", "Mo", "O", "O", "O", "O", "Rh", "Rh", "Rh", "Rh", "Rh", "Rh", "Rh", "Rh", "Rh", "Rh", "Rh", "Rh", "Rh", "Rh", "Rh", "Rh", "Rh", "Rh", "Rh", "Rh", "Rh", "Rh", "Rh", "Rh", "Rh", "Rh", "Rh", "Rh", "Rh", "Rh", "Rh", "Rh", "Rh", "Rh", "Rh", "Rh"], "positions_angstrom": [[0.824, 3.875, 5.501], [0.824, 9.26, 5.501], [-0.823, 6.898, 5.5], [-0.823, 1.513, 5.5], [2.694, 5.385, 6.461], [-2.69, 5.385, 6.461], [0.002, 2.693, 6.497], [0.002, 8.078, 6.497], [-1.293, 8.924, 7.417], [-1.293, 3.539, 7.417], [1.297, 1.846, 7.415], [1.297, 7.231, 7.415], [-1.266, 6.171, 8.418], [4.119, 6.171, 8.418], [1.269, 4.599, 8.419], [-4.116, 4.599, 8.419], [-2.692, 8.077, 9.389], [-2.692, 2.692, 9.389], [-5.384, 5.384, 9.388], [0.001, 5.384, 9.388], [-0.756, 9.497, 10.367], [-0.756, 4.112, 10.367], [0.756, 1.272, 10.367], [0.756, 6.657, 10.367], [-1.945, 6.678, 11.482], [3.465, 6.643, 11.412], [1.927, 4.106, 11.412], [-3.438, 4.119, 11.534], [-0.018, 2.679, 12.352], [0.011, 8.079, 12.366], [-2.667, 5.404, 12.475], [2.695, 5.375, 12.371], [-3.924, 6.158, 13.509], [1.453, 6.201, 13.334], [3.966, 4.618, 13.373], [-1.381, 4.622, 13.408], [1.386, 3.512, 14.302], [1.492, 8.807, 14.807], [-1.433, 7.225, 14.416], [-1.253, 2.012, 14.547], [-5.53, 5.257, 15.427], [0.138, 5.473, 15.341], [-2.844, 7.938, 15.251], [-2.479, 2.71, 15.622], [-3.754, 6.801, 16.304], [2.245, 6.49, 16.277], [3.27, 3.742, 16.358], [-1.551, 4.059, 16.479], [-0.78, 14.368, 18.388], [1.002, 12.555, 18.341], [-2.587, 16.154, 18.507], [-2.551, 12.505, 18.095], [-0.741, 10.741, 18.57], [-4.363, 14.327, 18.499], [0.993, 16.175, 18.561], [2.818, 14.408, 18.415], [-0.775, 17.942, 18.502], [-0.79, 16.142, 20.448], [1.004, 14.34, 20.36], [2.797, 12.566, 20.415], [-2.571, 14.329, 20.404], [-0.784, 12.573, 20.35], [1.026, 10.767, 20.448], [-4.358, 12.557, 20.45], [-2.574, 10.768, 20.442], [-0.785, 8.965, 20.462], [-0.782, 14.352, 22.421], [1.012, 12.557, 22.421], [-2.577, 16.146, 22.421], [-2.577, 12.557, 22.421], [-0.782, 10.762, 22.421], [-4.372, 14.352, 22.421], [1.012, 16.146, 22.421], [2.807, 14.352, 22.421], [-0.782, 17.941, 22.421], [-0.782, 16.146, 24.315], [1.012, 14.351, 24.315], [2.807, 12.556, 24.315], [-2.577, 14.351, 24.315], [-0.782, 12.556, 24.315], [1.012, 10.762, 24.315], [-4.372, 12.556, 24.315], [-2.577, 10.762, 24.315], [-0.782, 8.967, 24.315]]}, "structure_relaxed_by_DFT": {"cell_angstrom": [[5.385, 5.385, 0.0], [-5.385, 5.385, 0.0], [0.0, 0.0, 29.815]], "elements": ["O", "O", "O", "O", "Sr", "Sr", "Mo", "Mo", "O", "O", "O", "O", "O", "O", "O", "O", "Sr", "Sr", "Mo", "Mo", "O", "O", "O", "O", "O", "O", "O", "O", "Sr", "Sr", "Mo", "Mo", "O", "O", "O", "O", "O", "O", "O", "O", "Sr", "Sr", "Mo", "Mo", "O", "O", "O", "O", "Rh", "Rh", "Rh", "Rh", "Rh", "Rh", "Rh", "Rh", "Rh", "Rh", "Rh", "Rh", "Rh", "Rh", "Rh", "Rh", "Rh", "Rh", "Rh", "Rh", "Rh", "Rh", "Rh", "Rh", "Rh", "Rh", "Rh", "Rh", "Rh", "Rh", "Rh", "Rh", "Rh", "Rh", "Rh", "Rh"], "positions_angstrom": [[0.824, 3.875, 5.501], [0.824, 9.26, 5.501], [-0.823, 6.898, 5.5], [-0.823, 1.513, 5.5], [2.694, 5.385, 6.461], [-2.69, 5.385, 6.461], [0.002, 2.693, 6.497], [0.002, 8.078, 6.497], [-1.293, 8.924, 7.417], [-1.293, 3.539, 7.417], [1.297, 1.846, 7.415], [1.297, 7.231, 7.415], [-1.266, 6.171, 8.418], [4.119, 6.171, 8.418], [1.269, 4.599, 8.419], [-4.116, 4.599, 8.419], [-2.692, 8.077, 9.389], [-2.692, 2.692, 9.389], [-5.384, 5.384, 9.388], [0.001, 5.384, 9.388], [-0.756, 9.497, 10.367], [-0.756, 4.112, 10.367], [0.756, 1.272, 10.367], [0.756, 6.657, 10.367], [-1.928, 6.686, 11.397], [3.469, 6.672, 11.363], [1.918, 4.111, 11.362], [-3.438, 4.092, 11.416], [0.005, 2.705, 12.382], [0.008, 8.087, 12.401], [-2.681, 5.396, 12.355], [2.691, 5.393, 12.31], [-3.965, 6.127, 13.33], [1.444, 6.175, 13.291], [3.964, 4.648, 13.292], [-1.407, 4.667, 13.341], [1.379, 3.472, 14.408], [1.447, 8.81, 14.615], [-1.422, 7.321, 14.491], [-1.264, 2.07, 14.509], [-5.433, 5.331, 15.266], [0.063, 5.465, 15.285], [-2.768, 8.062, 15.403], [-2.567, 2.725, 15.518], [-3.693, 6.701, 16.223], [2.147, 6.536, 16.16], [3.404, 4.119, 16.19], [-1.725, 4.151, 16.412], [-0.716, 14.192, 18.151], [1.013, 12.392, 18.148], [-2.556, 15.996, 18.18], [-2.593, 12.437, 18.012], [-0.785, 10.62, 18.327], [-4.39, 14.214, 18.252], [1.029, 16.011, 18.322], [2.833, 14.199, 18.009], [-0.749, 17.806, 18.254], [-0.768, 15.996, 20.196], [1.039, 14.197, 20.148], [2.828, 12.416, 20.152], [-2.566, 14.197, 20.166], [-0.78, 12.424, 20.15], [1.033, 10.623, 20.186], [-4.355, 12.416, 20.207], [-2.566, 10.622, 20.229], [-0.775, 8.826, 20.213], [-0.767, 14.209, 22.189], [1.028, 12.414, 22.189], [-2.562, 16.004, 22.189], [-2.562, 12.414, 22.189], [-0.767, 10.619, 22.189], [-4.357, 14.209, 22.189], [1.028, 16.004, 22.189], [2.822, 14.209, 22.189], [-0.767, 17.799, 22.189], [-0.767, 16.004, 24.083], [1.028, 14.209, 24.083], [2.822, 12.414, 24.083], [-2.562, 14.209, 24.083], [-0.767, 12.414, 24.083], [1.028, 10.619, 24.083], [-4.357, 12.414, 24.083], [-2.562, 10.619, 24.083], [-0.767, 8.824, 24.083]]}, "run_times": ["search of a film's placings with PET-MAD (84 atoms): 68 s on 16 vCPUs (AMD EPYC).", "r²SCAN+rVV10 relaxation of a slab, 5 runs (36 to 84 atoms): 34 to 2,093 s each on 16 vCPUs (AMD EPYC, Intel Xeon).", "r²SCAN+rVV10 levels of a slab (84 atoms): 66 s on 16 vCPUs (AMD EPYC)."]}